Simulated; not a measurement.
{"formula": "Nb4Mo3Re", "space_group": "Pmmm", "property": "optical response and colour of a metal", "method": {"name": "r²SCAN", "program": "dft", "known_error": "In our tests on 21 metals, its reflectance near 633 nm missed the measured one by 4 percentage points in the median, but by 19 to 28 in copper, TiN and AuAl₂, and in an earlier test by 38 in VN."}, "notes": ["The spectrum is that of independent particles, without local fields or spin–orbit coupling. The free electrons' damping isn't calculated, but taken as 0.1 eV. The transitions between bands are smeared by 0.1 eV, and their lifetimes, which would smooth peaks and dips, are left out.", "A reflectance is a flat surface's at normal incidence, and the colour is that of its mirror reflection in daylight. They and ε are means over polarisations. The film is free-standing and has that mean ε, and the sunlight is AM1.5G. The sphere is far smaller than the wavelength, and a value for a range is a mean over photon energy.", "The lowest plasmon is taken as the first energy at which ε₁ rises through zero with an ε₂ under 2, or under 5 if that zero is sharp. The strongest peak of energy loss can lie far higher. Over 8 eV ε₁ often grazes zero, so the plasmon can be many eV wide, and another zero could have counted. Its energy hasn't been tested against measurement."], "structure": {"cell": {"a": 3.208, "b": 4.544, "c": 9.093}, "sites": [["Nb", "1a", 0, 0, 0], ["Nb", "1c", 0, 0, 0.5], ["Nb", "2r", 0, 0.5, 0.2523], ["Mo", "1f", 0.5, 0.5, 0], ["Mo", "2s", 0.5, 0, 0.2515], ["Re", "1h", 0.5, 0.5, 0.5]], "relaxed_in": "r²SCAN", "starting_structure": "a calculated one from the Alexandria database"}, "values": {"unscreened_plasma_energy_of_free_electrons_eV": 7.48, "least_unscreened_plasma_energy_over_polarisations_eV": 7.07, "polarisation_of_plasmon_and_onset": "none, as they are those of the mean ε", "lowest_plasmon_eV": 11.6, "interband_onset_eV": null, "reflectance_percent": {"450 nm": 55, "550 nm": 53, "633 nm": 56, "650 nm": 57}, "permittivity_at_633_nm": {"ε1": -2.0, "ε2": 21}, "interband_ε2": {"0.5 eV": 45, "0.75 eV": 34, "1 eV": 32, "1.25 eV": 34, "1.5 eV": 28, "2 eV": 20, "3 eV": 22, "5 eV": 21}, "plasmonic_quality_−ε1/ε2_at_633_nm": 0.09, "colour_CIELAB": {"L*": 78, "a*": 2, "b*": -1, "C*": 2}, "sunlight_absorbed_by_an_opaque_piece_percent": 34, "daylight_through_a_10_nm_film_percent": 20, "width_of_hyperbolic_range_eV": 0.0, "absorption_of_a_small_sphere_in_water_um2_per_um3": {"400 to 700 nm": 11, "700 to 1350 nm": 4.0}, "mean_interband_ε2_from_800_to_2500_nm": 34}, "ground_state": {"method": "r²SCAN", "program": "dft", "energy_above_hull_meV_per_atom": 4, "magnetic_order": "none"}, "notes_on_the_results": {"notes": ["The free electrons' plasma energy is 7.48 eV (7.8 along a, 7.6 along b and 7.1 along c). The mean ε₁ first rises through zero at 2.07 eV, but with an ε₂ of 21 that is too damped to count as a plasmon. The lowest zero that is sharp, or has little loss, is the plasmon at 11.60 eV.", "Up to 8 eV, the mean ε₂ of the transitions between bands has a local peak of 25 at 4.0 eV. It is already over 1 at 0.3 eV, the lowest energy that is looked at, so no onset is given. A clear window, in which it stays under 1 just above the plasmon, is looked for only where the plasmon lies under 5 eV.", "The absorption of a small sphere of it in water has no strong, clear peak between 0.5 and 5 eV, but rises to 25 μm² per μm³ by 5 eV. The sphere's plasmon needs ε₁ near −3.5 and a small ε₂."]}, "run_times": {"this_property": ["r²SCAN single point with independent-particle optics (8 atoms, 448 k-points, 224-point k-mesh for the optics, 136 bands, k·p interpolation between the k-points): 1.8 min on 4 vCPUs (AMD EPYC)."]}}